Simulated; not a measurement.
{"formula": "Ba3Al(BO3)3", "space_group": "R-3", "property": "point defect", "of": {"defect": "Al on B's site"}, "method": {"name": "r²SCAN supercell at one k-point, searched from several starting structures in PBEsol, relaxed in VASP, given its energies by single points in our DFT code, corrected for its size, and set against HSE06's band edges", "program": "VASP 6.6.1 for the supercells' structures, with our DFT code for their energies, our DFT code for the band edges and the permittivity, and pydefect 0.10.1 for the correction", "known_error": "This sort of defect wasn't checked systematically, but donors' levels deeper than 0.1 eV were 0.4 eV from measured ones on average, and anion vacancies' 0.6 eV; formation energies were 0.5 eV off for Schottky and Frenkel pairs, nearly all in halides, and a like calculation of neutral oxygen vacancies was 0.8 eV off. All those tests but the oxygen vacancies' had VASP's energies for the supercells, and not our DFT code's. The cells weren't relaxed again in our DFT code, which would usually change the energies only slightly."}, "notes": ["Charges from +2 to −2 were calculated, in a supercell of 128 atoms whose images lie 12.6 Å apart. There, at one mean-value k-point, away from Γ, VASP relaxed 18 defect structures with PBEsol, and then, with r²SCAN, the best at each charge that the defect held. A relaxation stops, often at its first step in the second functional, once it is predicted to gain under 4 meV more in the first or 8 meV in the second, and that gain is counted. One that runs out of steps may have up to 50 meV left. The size correction (after Kumagai and Oba) uses a static permittivity of 10.1 to 10.5 by axis.", "The remaining notes are on the crystal's structure and ground state.", "The gap in r²SCAN is typically 20 to 30% too narrow, by our tests."], "caution": "Some of these results are doubtful; see the notes after them.", "values": {"host_band_gap_eV": 6.34, "stable_charges": [0], "further_charges_may_be_stable": true, "transition_levels": [], "formation_energy_with_fermi_level_at_valence_band_top_eV": {"0": 1.21}, "formation_energy_with_fermi_level_in_mid_gap_eV": 1.21, "growth_for_these_energies": {"favours_the_defect": "most", "chemical_potentials_from_elements_at_0_K_eV": {"Al": -6.75, "B": -5.27}, "in_equilibrium_with": ["solid BaAl₂O₄ from the Materials Project", "solid BaB₂O₄ from our own calculations"]}}, "structure": {"cell": {"a": 12.593, "c": 9.005}, "sites": [["Ba", "18f", 0.0377, 0.4717, 0.3012], ["Al", "3a", 0, 0, 0], ["Al", "3b", 0, 0, 0.5], ["B", "18f", 0.051, 0.173, 0.2333], ["O", "18f", 0.0153, 0.2562, 0.1935], ["O", "18f", 0.0268, 0.8914, 0.1315], ["O", "18f", 0.044, 0.1422, 0.3821]], "relaxed_in": "r²SCAN", "starting_structure": "a guess, made by putting other elements into another crystal's structure, and relaxing or resizing it with learned potentials"}, "ground_state": {"method": "r²SCAN", "program": "our DFT code", "energy_above_hull_meV_per_atom": 2, "magnetic_order": "none"}, "notes_on_the_results": {"notes": ["Aligned by the mean electrostatic potential, HSE06's valence-band top lies 0.86 eV below r²SCAN's, and its conduction-band bottom 0.23 eV above r²SCAN's, whose gap is 5.25 eV with the supercell's settings. Unless it is said below, a deep level stays put while those edges move, so its depth changes by that edge's shift.", "The formation energies and levels are from single points in our DFT code with r²SCAN, at the same k-point, on the structures that VASP relaxed: the perfect cell's and the defect's at charges of +2, 0, −1 and −2, and also as the trapped hole distorts it. The elements' energies are our DFT code's too, as the chemical potentials are. The structures, the spins, the orbitals that decide which states count and the relaxation that follows a capture are VASP's. So are r²SCAN's own gap and band edges above, and the energy by which the perfect crystal traps a carrier, which therefore compares only roughly with the energies here.", "The charges' crossing (+2/0) lies 0.42 eV above the valence-band top.", "At a charge of 0, it has 4 O at 1.71 to 1.84 Å, where B had 3 O at 1.38 Å, and lies 0.5 Å off the site. At a charge of −1, with one unpaired electron and 63% of the atoms' spin on one B and two Ba, it has 4 O at 1.73 to 1.83 Å, where B had 3 O at 1.38 Å, and lies 0.5 Å off the site. At a charge of +2, it has 5 O at 1.71 to 1.91 Å, where B had 3 O at 1.38 Å, and lies 0.8 Å off the site, and 2 O atoms have moved 1.0 Å off their sites, and two O have formed a bond of 1.53 Å. At a charge of −2, it has 4 O at 1.71 to 1.85 Å, where B had 3 O at 1.38 Å, and lies 0.5 Å off the site. At a charge of +1 the defect has the localised hole. It is shared by two O, which close from 2.73 to 2.48 Å and hold 57% and 29% of its orbital.", "These energies put the crystal 2 meV per atom above its competing phases of other formulas, which is within the functional's error, so it is taken as level with them, which narrows the chemical potentials' range or fixes them.", "The following capture's numbers are only for information, and aren't settled, since the energy of one of its two charges isn't. At a charge of +1 the defect can capture an electron from the conduction-band bottom, which frees 5.64 eV. The atoms then move, by 2.7 amu^½ Å in mass-weighted distance, and give 1.18 eV to phonons, so the emission peaks at 4.46 eV. Of that relaxation, 0.36 eV is the correction for the cell's size, mostly for the ions' polarisation beyond it. The motion and its forces are only those within the cell. By the forces that set off that motion, the phonons' mean energy is 63 meV, and so the Huang–Rhys factor is 19. That makes the band 0.64 eV wide at half its height in the cold, and 0.70 eV at 300 K. The two states' parabolas cross 4.2 eV up, which is the classical barrier to capture without light. Any error in HSE06's gap passes into these energies.", "At a charge of −1, but for the move of the conduction-band bottom to HSE06's, electrons are bound hardly more deeply than in the perfect crystal, if at all, and may lie on the host. So that charge isn't counted. A hole traps itself beside it by 0.71 eV, and in the perfect crystal by 0.76 eV, both by VASP, so the defect hardly binds it, and the energy and levels at a charge of +1 aren't counted. Whether a charge more positive than 0 is stable isn't known, since that turns on an energy that this method can't give. Whether a charge more negative than 0 is stable isn't known, since that turns on an energy that this method can't give.", "These numbers aren't settled, and are only for information. With the Fermi level at the valence-band top, the formation energy came out at 0.37 eV at a charge of +2, 0.51 eV at +1, 7.00 eV at −1 and 13.24 eV at −2. A localised carrier's energy is from an orbital of the distorted cell without it, and moves with its band edge from r²SCAN to HSE06. Counted from the valence-band top, the runs put the level (+2/+1) at 0.14 eV, the level (+1/0) at 0.70 eV, the level (0/−1) at 5.79 eV and the level (−1/−2) at 6.23 eV.", "O₂ is taken as no richer than at 1000 K and 1 bar, and all else is at 0 K. The supercell's shape and volume were held, and the strain around this Al reaches its images, so the formation energies may be too high or too low.", "An electron that might trap itself beside it wasn't sought. This Al has its usual valence at a charge of 0, so at −2 the last electrons may be trapped on the host's atoms beside it. This Al has no valence electron left to give once the defect's charge is 0, so at +2 the further holes are on the host's atoms. Only the nearest neighbours are listed, so longer bonds may be left out. HSE06 often makes so wide a gap too narrow, by a few tenths of an eV or, in the widest, by over 2 eV, so levels may lie further from one edge or both than is given, and one just inside the true gap may be missed. The edges' error also passes into the formation energies of charged states, and of those with a shallow or localised carrier."]}, "run_times": {"this_property": ["Our DFT code, r²SCAN single point (32 atoms, 3×3×3 k-mesh): 16 s on 4 vCPUs (AMD EPYC).", "Our DFT code, HSE06 single point with band energies (32 atoms, 3×3×3 k-mesh, bands at 1 k-point): 84 s on 16 vCPUs (AMD EPYC).", "Our DFT code, r²SCAN single point with band energies (32 atoms, 54 k-points, bands at 4 k-points): 10 s on 16 vCPUs (AMD EPYC).", "Our DFT code, r²SCAN DFPT Γ-point phonons, permittivity and Born charges with their ground state (32 atoms, 3×3×3 k-mesh, further k-points of its own for the field's response): 43 s on 16 vCPUs (AMD EPYC).", "pydefect, finite-size charge corrections, 24 runs: 2 to 7 s each on 4 vCPUs, summing to 61 s.", "Our DFT code, r²SCAN single point, 6 runs (128 atoms, 1 k-point): from 2.0 min to 5.7 min (spin-polarised, charged cell) on 4 vCPUs (Intel Xeon), summing to 19 min.", "Our DFT code, r²SCAN single point with band energies (32 atoms, 54 k-points, bands at 14 k-points): 30 s on 4 vCPUs (Intel Xeon).", "Its runs, timed or not, include those on the perfect crystal, and any on an element, but not those behind its hull of competing phases."]}}